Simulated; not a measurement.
{"series": "One O atom in each repeat of the asymmetric 104° boundary (2 -3 5)/(-1 0 -1) of NiSi (MnP type)", "what_changes": "its site, of which the three lowest are chosen and the rest sampled", "about": "These values are gathered from the members' own records, and the series may have further members that aren't given here. A pair of members is compared in the methods that have both. The methods disagree on it if two put it in opposite orders, each by more than any stated margin, and it's otherwise too close to tell if one is within that margin. Signs are counted likewise. A percentage is null where the mean size is within the margin. Agreement between methods doesn't show that they're right.", "quantities": [{"quantity": "the added specific resistance at 300 K, in fΩ m²", "methods_and_checks": ["Plane-wave DFT, of one flat boundary in a small repeat, which r²SCAN relaxed from learned potentials' proposals. Clean, it has about 1.9 fΩ m² in r²SCAN. A resistance is from the Landauer transmission, and leaves out the perfect crystals' ballistic one. We found no usable measurement of what a known amount of an impurity adds to a boundary's resistance. On elemental metals' clean boundaries this method missed its lab check, as in earlier studies, since real polycrystals resisted up to several times as much. These energies haven't been compared with measurements."], "members": [{"member": "number 1 of a learned potential's 156 sites", "note": "Atoms in the middle between the two boundaries lie up to 0.2 Å from the crystal's sites, so the junction is strained where it meets the perfect crystals, and a longer cell may give other values. In r²SCAN, PBEsol and LAK: a crystal's potential in the slab strays from its bulk's by over 0.15 eV somewhere, so the slab may be too short.", "r²SCAN": 0.01, "PBEsol": 0.02, "LAK": 0.0}, {"member": "number 2 of a learned potential's 156 sites", "note": "Atoms in the middle between the two boundaries lie up to 0.2 Å from the crystal's sites, so the junction is strained where it meets the perfect crystals, and a longer cell may give other values. In r²SCAN, PBEsol and LAK: a crystal's potential in the slab strays from its bulk's by over 0.15 eV somewhere, so the slab may be too short.", "r²SCAN": 0.21, "PBEsol": 0.21, "LAK": 0.21}, {"member": "number 3 of a learned potential's 156 sites", "note": "The host has changed its form, which the added resistance includes. With the guests taken out again, r²SCAN relaxes it to 0.77 eV a repeat above the clean form, where it has 1.78 fΩ m² against the clean form's 1.94. Atoms in the middle between the two boundaries lie up to 0.2 Å from the crystal's sites, so the junction is strained where it meets the perfect crystals, and a longer cell may give other values. In r²SCAN, PBEsol and LAK: a crystal's potential in the slab strays from its bulk's by over 0.15 eV somewhere, so the slab may be too short.", "r²SCAN": -0.224, "PBEsol": -0.191, "LAK": -0.25}, {"member": "number 19 of a learned potential's 156 sites", "note": "Atoms in the middle between the two boundaries lie up to 0.2 Å from the crystal's sites, so the junction is strained where it meets the perfect crystals, and a longer cell may give other values. In r²SCAN, PBEsol and LAK: a crystal's potential in the slab strays from its bulk's by over 0.15 eV somewhere, so the slab may be too short.", "r²SCAN": 0.11, "PBEsol": 0.11, "LAK": 0.11}, {"member": "number 49 of a learned potential's 156 sites", "note": "Atoms in the middle between the two boundaries lie up to 0.3 Å from the crystal's sites, so the junction is strained where it meets the perfect crystals, and a longer cell may give other values. In r²SCAN, PBEsol and LAK: a crystal's potential in the slab strays from its bulk's by over 0.15 eV somewhere, so the slab may be too short.", "r²SCAN": 0.09, "PBEsol": 0.1, "LAK": 0.08}, {"member": "number 80 of a learned potential's 156 sites", "note": "Atoms in the middle between the two boundaries lie up to 0.2 Å from the crystal's sites, so the junction is strained where it meets the perfect crystals, and a longer cell may give other values. In r²SCAN, PBEsol and LAK: a crystal's potential in the slab strays from its bulk's by over 0.15 eV somewhere, so the slab may be too short.", "r²SCAN": 0.19, "PBEsol": 0.18, "LAK": 0.19}, {"member": "number 111 of a learned potential's 156 sites", "note": "Atoms in the middle between the two boundaries lie up to 0.2 Å from the crystal's sites, so the junction is strained where it meets the perfect crystals, and a longer cell may give other values. In r²SCAN, PBEsol and LAK: a crystal's potential in the slab strays from its bulk's by over 0.15 eV somewhere, so the slab may be too short.", "r²SCAN": 0.19, "PBEsol": 0.2, "LAK": 0.19}, {"member": "number 141 of a learned potential's 156 sites", "note": "Atoms in the middle between the two boundaries lie up to 0.2 Å from the crystal's sites, so the junction is strained where it meets the perfect crystals, and a longer cell may give other values. In r²SCAN, PBEsol and LAK: a crystal's potential in the slab strays from its bulk's by over 0.15 eV somewhere, so the slab may be too short.", "r²SCAN": 0.05, "PBEsol": 0.06, "LAK": 0.03}], "agreement": {"margin": 0.03, "all methods": {"on_each_member's_sign": {"agree": 6, "disagree": 0, "too_close_to_tell": 2}, "on_each_pair's_order": {"agree": 23, "disagree": 0, "too_close_to_tell": 5}}, "PBEsol against r²SCAN": {"on_each_member's_sign": {"agree": 7, "disagree": 0, "too_close_to_tell": 1}, "on_each_pair's_order": {"agree": 24, "disagree": 0, "too_close_to_tell": 4}, "mean_difference": 0.00788, "mean_absolute_difference_as_percent_of_the_mean_size": 7.7, "mean_absolute_difference_in_changes_between_members_as_percent_of_their_mean_size": 8.7}, "LAK against r²SCAN": {"on_each_member's_sign": {"agree": 6, "disagree": 0, "too_close_to_tell": 2}, "on_each_pair's_order": {"agree": 23, "disagree": 0, "too_close_to_tell": 5}, "mean_difference": -0.00825, "mean_absolute_difference_as_percent_of_the_mean_size": 6.1, "mean_absolute_difference_in_changes_between_members_as_percent_of_their_mean_size": 7.4}}}, {"quantity": "the segregation energy from the bulk, in eV for each guest, which favours the boundary if negative", "methods_and_checks": ["Plane-wave DFT, of one flat boundary in a small repeat, which r²SCAN relaxed from learned potentials' proposals. Clean, it has about 1.9 fΩ m² in r²SCAN. A resistance is from the Landauer transmission, and leaves out the perfect crystals' ballistic one. We found no usable measurement of what a known amount of an impurity adds to a boundary's resistance. On elemental metals' clean boundaries this method missed its lab check, as in earlier studies, since real polycrystals resisted up to several times as much. These energies haven't been compared with measurements."], "members": [{"member": "number 1 of a learned potential's 156 sites", "note": "Atoms in the middle between the two boundaries lie up to 0.2 Å from the crystal's sites, so the junction is strained where it meets the perfect crystals, and a longer cell may give other values. In r²SCAN, PBEsol and LAK: a crystal's potential in the slab strays from its bulk's by over 0.15 eV somewhere, so the slab may be too short.", "r²SCAN": -2.84, "PBEsol": -2.82, "RPBE": -2.61}, {"member": "number 2 of a learned potential's 156 sites", "note": "Atoms in the middle between the two boundaries lie up to 0.2 Å from the crystal's sites, so the junction is strained where it meets the perfect crystals, and a longer cell may give other values. In r²SCAN, PBEsol and LAK: a crystal's potential in the slab strays from its bulk's by over 0.15 eV somewhere, so the slab may be too short.", "r²SCAN": -2.68, "PBEsol": -2.45, "RPBE": -2.49}, {"member": "number 3 of a learned potential's 156 sites", "note": "The host has changed its form, which the added resistance includes. With the guests taken out again, r²SCAN relaxes it to 0.77 eV a repeat above the clean form, where it has 1.78 fΩ m² against the clean form's 1.94. Atoms in the middle between the two boundaries lie up to 0.2 Å from the crystal's sites, so the junction is strained where it meets the perfect crystals, and a longer cell may give other values. In r²SCAN, PBEsol and LAK: a crystal's potential in the slab strays from its bulk's by over 0.15 eV somewhere, so the slab may be too short.", "r²SCAN": -1.89, "PBEsol": -1.9, "RPBE": -1.8}, {"member": "number 19 of a learned potential's 156 sites", "note": "Atoms in the middle between the two boundaries lie up to 0.2 Å from the crystal's sites, so the junction is strained where it meets the perfect crystals, and a longer cell may give other values. In r²SCAN, PBEsol and LAK: a crystal's potential in the slab strays from its bulk's by over 0.15 eV somewhere, so the slab may be too short.", "r²SCAN": -1.2, "PBEsol": -1.1, "RPBE": -1.06}, {"member": "number 49 of a learned potential's 156 sites", "note": "Atoms in the middle between the two boundaries lie up to 0.3 Å from the crystal's sites, so the junction is strained where it meets the perfect crystals, and a longer cell may give other values. In r²SCAN, PBEsol and LAK: a crystal's potential in the slab strays from its bulk's by over 0.15 eV somewhere, so the slab may be too short.", "r²SCAN": -0.79, "PBEsol": -0.71, "RPBE": -0.77}, {"member": "number 80 of a learned potential's 156 sites", "note": "Atoms in the middle between the two boundaries lie up to 0.2 Å from the crystal's sites, so the junction is strained where it meets the perfect crystals, and a longer cell may give other values. In r²SCAN, PBEsol and LAK: a crystal's potential in the slab strays from its bulk's by over 0.15 eV somewhere, so the slab may be too short.", "r²SCAN": -0.34, "PBEsol": -0.21, "RPBE": -0.31}, {"member": "number 111 of a learned potential's 156 sites", "note": "Atoms in the middle between the two boundaries lie up to 0.2 Å from the crystal's sites, so the junction is strained where it meets the perfect crystals, and a longer cell may give other values. In r²SCAN, PBEsol and LAK: a crystal's potential in the slab strays from its bulk's by over 0.15 eV somewhere, so the slab may be too short.", "r²SCAN": -0.23, "PBEsol": -0.38, "RPBE": -0.19}, {"member": "number 141 of a learned potential's 156 sites", "note": "Atoms in the middle between the two boundaries lie up to 0.2 Å from the crystal's sites, so the junction is strained where it meets the perfect crystals, and a longer cell may give other values. In r²SCAN, PBEsol and LAK: a crystal's potential in the slab strays from its bulk's by over 0.15 eV somewhere, so the slab may be too short.", "r²SCAN": -0.09, "PBEsol": -0.02, "RPBE": -0.11}], "agreement": {"margin": 0.1, "all methods": {"on_each_member's_sign": {"agree": 7, "disagree": 0, "too_close_to_tell": 1}, "on_each_pair's_order": {"agree": 26, "disagree": 1, "too_close_to_tell": 1}}, "PBEsol against r²SCAN": {"on_each_member's_sign": {"agree": 7, "disagree": 0, "too_close_to_tell": 1}, "on_each_pair's_order": {"agree": 27, "disagree": 1}, "mean_difference": 0.0587, "mean_absolute_difference_as_percent_of_the_mean_size": 7.9, "mean_absolute_difference_in_changes_between_members_as_percent_of_their_mean_size": 9.9}, "RPBE against r²SCAN": {"on_each_member's_sign": {"agree": 7, "disagree": 0, "too_close_to_tell": 1}, "on_each_pair's_order": {"agree": 27, "disagree": 0, "too_close_to_tell": 1}, "mean_difference": 0.09, "mean_absolute_difference_as_percent_of_the_mean_size": 7.6, "mean_absolute_difference_in_changes_between_members_as_percent_of_their_mean_size": 8.2}}}]}